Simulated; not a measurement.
{"formula": "Ca4Ti4GeSi3O20", "space_group": "P1", "property": "Bader charges", "method": {"name": "r²SCAN, with Bader's analysis of the density", "program": "our DFT code", "known_error": "In our tests on over 100 crystals, our DFT code's and VASP's mean charges of an element differed by 0.01 e in the median, and by about 0.3 e at most, in perchlorates, where our DFT code's match a calculation with all the electrons."}, "notes": ["Sites are numbered by element in the order of the structure's list, and are given only where an element's atoms differ by 0.05 e or more.", "A Bader charge is not an oxidation state: in a salt it's usually smaller, and in an alloy it also counts how the atoms share the space.", "Our own script averages the atoms' charges, and gives any maximum of the density on a bond between two like atoms of a non-metal or metalloid to those atoms.", "The remaining notes are on the crystal's structure and ground state.", "The crystal's structure is within 0.1 Å of space group P2.", "In a wide-gap oxide of Ti, V, Nb, Ta, Mo or W, the gap in r²SCAN is typically 0 to 15% below the measured edge of absorption, by our tests."], "structure": {"cell": {"a": 6.599, "b": 7.066, "c": 8.742, "alpha": 90.02, "beta": 89.99, "gamma": 113.81}, "sites": [["Ca", "1a", 0, 0, 0], ["Ca", "1a", -0.0002, 0.5005, 0.6539], ["Ca", "1a", 0.5004, 0.9967, 0.4959], ["Ca", "1a", 0.5003, 0.497, 0.1569], ["Ti", "1a", -0.0013, 0.2523, 0.3237], ["Ti", "1a", 0.0009, 0.7489, 0.3231], ["Ti", "1a", 0.4978, 0.7426, 0.8293], ["Ti", "1a", 0.5023, 0.246, 0.8262], ["Ge", "1a", 0.0004, 0.9999, 0.6447], ["Si", "1a", 0.0001, 0.4996, 0.0062], ["Si", "1a", 0.4997, 0.4988, 0.508], ["Si", "1a", 0.4998, 0.9988, 0.1447], ["O", "1a", -0.0003, 0.4995, 0.3937], ["O", "1a", -0.0003, 0.9994, 0.2588], ["O", "1a", 0.0999, 0.3663, 0.113], ["O", "1a", 0.1097, 0.8569, 0.5345], ["O", "1a", 0.1848, 0.6587, 0.8908], ["O", "1a", 0.1896, 0.1731, 0.7719], ["O", "1a", 0.3129, 0.3405, 0.3923], ["O", "1a", 0.3143, 0.8393, 0.2599], ["O", "1a", 0.3997, 0.1322, 0.0392], ["O", "1a", 0.4007, 0.6324, 0.6149], ["O", "1a", 0.4995, 0.4993, 0.8994], ["O", "1a", 0.4998, 0.9994, 0.7568], ["O", "1a", 0.5988, 0.365, 0.6143], ["O", "1a", 0.6004, 0.8656, 0.0396], ["O", "1a", 0.6849, 0.1588, 0.26], ["O", "1a", 0.6863, 0.6581, 0.3927], ["O", "1a", 0.8111, 0.8263, 0.7714], ["O", "1a", 0.815, 0.3409, 0.8907], ["O", "1a", 0.8907, 0.1426, 0.5347], ["O", "1a", 0.8998, 0.6325, 0.1131]], "relaxed_in": "r²SCAN", "starting_structure": "a calculated one from the Materials Project"}, "values": {"mean_charges_e": {"Ca": 1.64, "Ti": 2.4, "Ge": 2.46, "Si": 3.31, "O": -1.43}, "charges_of_unlike_sites_e": {"O1": -1.19, "O2": -1.21, "O3": -1.54, "O4": -1.33, "O5": -1.53, "O6": -1.31, "O7": -1.54, "O8": -1.53, "O9": -1.55, "O10": -1.55, "O11": -1.19, "O12": -1.21, "O13": -1.55, "O14": -1.55, "O15": -1.53, "O16": -1.54, "O17": -1.32, "O18": -1.53, "O19": -1.33, "O20": -1.54}, "mean_basin_volumes_Å3": {"Ca": 11.9, "Ti": 6.7, "Ge": 7.6, "Si": 2.8, "O": 14.1}}, "ground_state": {"method": "r²SCAN", "program": "our DFT code", "energy_above_hull_meV_per_atom": 1, "magnetic_order": "none"}, "run_times": {"this_property": ["Our DFT code, r²SCAN single point with Bader charges (32 atoms, 120 k-points): 45 s on 16 vCPUs (AMD EPYC)."]}}